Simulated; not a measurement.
{"material": "Hf0.5Zr0.5O2 with Y on 6.25% of the cation sites and P on 6.25% of the cation sites, stress-free", "wanted": "its permittivity, stiffness and piezoelectric constants", "series": ["Hf0.5Zr0.5O2 with 2 Y on cation sites and 2 X on cation sites, in a cell of 32 formula units, stress-free: the element X changes", "Hf0.5Zr0.5O2 with 2 X on cation sites and 2 P on cation sites, in a cell of 32 formula units, stress-free: the element X changes", "Hf0.5Zr0.5O2 with n Y on cation sites and n P on cation sites, in a cell of 32 formula units, stress-free: the number n changes", "Fluorite oxides with 2 Y on cation sites and 2 P on cation sites, in a cell of 32 formula units, stress-free: the host changes"], "method": "Plane-wave PAW DFT in our DFT code, at 0 K, in a neutral periodic cell of 32 formula units, Hf14Zr14Y2P2O64, with a smooth cutoff centred at 570 eV (510 in HSE06). Structures were searched with the learned potential PET-MAD, and relaxed on the forces of r²SCAN+rVV10. The cations are in one fixed quasi-random arrangement. The search for the tetragonal phase leans against forms in which Hf and Zr lose their eighth bond, so such a form can lie lower. The cell's edges are relaxed and its angles held, but for the monoclinic one. Values in r²SCAN, PBEsol, LDA and HSE06 are each relaxed again in that functional, on its own lattice. Gaps are between the last filled and the first empty level on four k-points that include Γ, after a search for lower electronic states. Optical permittivities and Born charges are by perturbation theory, on k-points that our DFT code refines. The ions' harmonic response, the stiffness and the Berry phases are by finite differences on the k-point (¼, ¼, ¼), and in HSE06 on those four points.", "definitions": "Permittivities are relative and at fixed strain, stiffnesses are at fixed field, and piezoelectric constants are the proper ones. All are those of one domain, with no part from moving walls, hopping defects or a change of phase. Axes 1, 2 and 3 are x, y and z, which lie along or near each cell's a, b and c. In the polar phase a is the long axis, and c points along the polarisation as counted from the fluorite structure. The tetragonal phase has a cell like the fluorite's, and its fourfold axis is that of its largest shift, which is usually a. d33f is along c, with the plane across it clamped. A mean is a third of the trace. The effective polar frequency is that at which one vibration with all the Born charges' strength would give the ions' part of the permittivity. The shifts are means along axis 3, for a field or a strain along it, and linearity is tested only there. Coordinations are Hoppe's effective ones.", "known_errors": ["Mean errors of r²SCAN+rVV10 against measurements at room temperature, with marks that were set beforehand: monoclinic and polar fluorites' static permittivity, 17% on 4 values (mark 25%); bulk yttria-stabilised zirconia's static permittivity, 21% on 4 values (mark 20%) and 44% on 1 change with doping, which misses; doped tetragonal and cubic films' static permittivity, 41% on 6 values (mark 25%), which misses; yttria-stabilised zirconia's optical permittivity, 9% on 1 value (mark 10%).", "For HfO2 and its alloys alone, the sizes were off by these amounts: static permittivity −31 to +145% (8 values).", "For ZrO2 and its alloys alone, the sizes were off by these amounts: static permittivity −11 to +27% (6 values); optical permittivity +9% (1 value).", "Laboratories differ by up to about half on these permittivities. Stiffnesses, piezoelectric constants, strained films and uncompensated vacancies weren't checked against measurements.", "Against denser k-meshes, in one or two doped cells, the semilocal permittivities, stiffnesses and e33 moved by 0.2% at most, and the shears' e by under 2%, but the one k-point splits tetragonal HfO2's two equal principal values by up to 6%.", "In 16 polar cells VASP, along our DFT code's patterns of shifts, differed on average by 2.9% in the ions' part of ε33, 3.7% in e33 and 0.6% in C33.", "In 3 doped hafnias, the standard deviation between two or three quasi-random arrangements was 0 to 2% in the monoclinic phase's mean static permittivity, 1 to 5% in the polar one's, 18 to 39% in the tetragonal one's and 7 to 43% in e33.", "In 5 doped zirconias, the standard deviation between two or three quasi-random arrangements was 0 to 1% in the monoclinic phase's mean static permittivity, 1 to 10% in the polar one's, 2 to 7% in the tetragonal one's and 3 to 32% in e33."], "doubts": ["Some of these results are doubtful; see the notes after them."], "phases": {"polar orthorhombic (Pca2₁)": {"mean_static_permittivity": {"r²SCAN+rVV10": 23.2, "r²SCAN": 24.3, "PBEsol": 24.5, "LDA": 23.3, "HSE06": 25.4}, "static_permittivity_11_22_33": {"r²SCAN+rVV10": [20.0, 23.3, 26.4], "r²SCAN": [20.6, 24.2, 28.1], "PBEsol": [21.3, 25.0, 27.3], "LDA": [20.1, 23.8, 25.9], "HSE06": [20.9, 23.8, 31.6]}, "mean_optical_permittivity": {"r²SCAN+rVV10": 4.69, "r²SCAN": 4.66, "PBEsol": 5.1, "LDA": 5.11, "HSE06": 4.36}, "e33_C_per_m2": {"r²SCAN+rVV10": -0.79, "r²SCAN": -0.71, "PBEsol": -0.65, "LDA": -0.88, "HSE06": -1.08}, "e31_C_per_m2": {"r²SCAN+rVV10": -1.23, "r²SCAN": -1.7, "PBEsol": -1.17, "LDA": -0.7, "HSE06": -2.61}, "e32_C_per_m2": {"r²SCAN+rVV10": -1.51, "r²SCAN": -1.73, "PBEsol": -1.43, "LDA": -1.33, "HSE06": -2.55}, "e15_C_per_m2": {"r²SCAN+rVV10": 0.0, "r²SCAN": -0.1, "PBEsol": 0.02, "LDA": 0.11, "HSE06": -0.31}, "e24_C_per_m2": {"r²SCAN+rVV10": 0.72, "r²SCAN": 0.67, "PBEsol": 0.76, "LDA": 0.85, "HSE06": 0.55}, "d33_pm_per_V": {"r²SCAN+rVV10": 0.0, "r²SCAN": 1.1, "PBEsol": 0.5, "LDA": -1.1, "HSE06": 1.1}, "d31_pm_per_V": {"r²SCAN+rVV10": -2.3, "r²SCAN": -4.6, "PBEsol": -2.3, "LDA": 0.0, "HSE06": -9.2}, "d32_pm_per_V": {"r²SCAN+rVV10": -3.8, "r²SCAN": -4.4, "PBEsol": -4.0, "LDA": -3.7, "HSE06": -7.0}, "d15_pm_per_V": {"r²SCAN+rVV10": 0.2, "r²SCAN": -1.5, "PBEsol": 0.6, "LDA": 1.9, "HSE06": -6.9}, "d24_pm_per_V": {"r²SCAN+rVV10": 9.5, "r²SCAN": 9.2, "PBEsol": 11.0, "LDA": 11.6, "HSE06": 7.5}, "d33f_pm_per_V": {"r²SCAN+rVV10": -2.3, "r²SCAN": -2.07, "PBEsol": -1.93, "LDA": -2.57, "HSE06": -3.52}, "C11_C22_C33_GPa": {"r²SCAN+rVV10": [302, 325, 332], "r²SCAN": [278, 316, 327], "PBEsol": [287, 308, 317], "LDA": [317, 327, 337], "HSE06": [249, 301, 326]}, "C23_C13_C12_GPa": {"r²SCAN+rVV10": [131, 112, 123], "r²SCAN": [128, 102, 109], "PBEsol": [126, 108, 116], "LDA": [135, 123, 132], "HSE06": [118, 87, 85]}, "C44_C55_C66_GPa": {"r²SCAN+rVV10": [79, 68, 100], "r²SCAN": [77, 61, 94], "PBEsol": [73, 63, 94], "LDA": [77, 70, 103], "HSE06": [77, 54, 87]}, "Hill_bulk_and_shear_moduli_GPa": {"r²SCAN+rVV10": [187, 87], "r²SCAN": [176, 83], "PBEsol": [179, 82], "LDA": [195, 88], "HSE06": [157, 80]}, "gap_eV": {"r²SCAN+rVV10": 4.32, "r²SCAN": 4.32, "PBEsol": 3.83, "LDA": 3.83, "HSE06": 5.5}, "lattice_constants_A": {"r²SCAN+rVV10": [5.29, 5.05, 5.09], "r²SCAN": [5.311, 5.064, 5.104], "PBEsol": [5.283, 5.045, 5.084], "LDA": [5.231, 5.004, 5.04], "HSE06": [5.306, 5.061, 5.099]}, "what_explains_them_in_r²SCAN+rVV10": {"volume_per_cation_site_A3": 33.99, "density_g_per_cm3": 7.694, "by_element": {"Y": {"coordination": 6.3, "bond_A": 2.247, "bader_charge_e": 2.25, "mean_born_charge_e": 4.0, "shift_against_O_pm_per_MV_per_cm": 1.01, "shift_against_O_pm_per_percent_of_strain": -0.93}, "Hf": {"coordination": 6.4, "bond_A": 2.12, "bader_charge_e": 2.72, "mean_born_charge_e": 5.19, "shift_against_O_pm_per_MV_per_cm": 0.99, "shift_against_O_pm_per_percent_of_strain": -0.7}, "Zr": {"coordination": 6.4, "bond_A": 2.135, "bader_charge_e": 2.69, "mean_born_charge_e": 5.29, "shift_against_O_pm_per_MV_per_cm": 1.1, "shift_against_O_pm_per_percent_of_strain": -0.59}, "P": {"coordination": 4.0, "bond_A": 1.565, "bader_charge_e": 3.84, "mean_born_charge_e": 4.04, "shift_against_O_pm_per_MV_per_cm": -0.46, "shift_against_O_pm_per_percent_of_strain": -1.03}, "O": {"coordination": 3.0, "bond_A": 2.057, "bader_charge_e": -1.37, "mean_born_charge_e": -2.54}}, "largest_shear_stress_that_the_held_shape_leaves_GPa": 1.3, "anions'_mean_polar_shift_A": 0.247, "effective_polar_frequency_per_cm": 298, "ions'_part_of_the_permittivity_33": {"linear": 21.8, "between fields of ±1 MV/cm": 21.8}, "with_the_ions_clamped": {"e33_C_per_m2": 0.51, "C33_GPa": 416}, "ions'_part_of_e33_C_per_m2": {"linear": -1.3, "between strains of ±0.5%": -1.3}}}, "tetragonal (P4₂/nmc)": {"mean_static_permittivity": {"r²SCAN+rVV10": 39.3, "r²SCAN": 35.8, "PBEsol": 36.3, "LDA": 34.8, "HSE06": 32.9}, "static_permittivity's_principal_values": {"r²SCAN+rVV10": [23.7, 37.5, 56.6], "r²SCAN": [23.4, 38.2, 45.8], "PBEsol": [24.2, 39.7, 44.9], "LDA": [23.9, 39.1, 41.5], "HSE06": [22.9, 34.2, 41.6]}, "mean_optical_permittivity": {"r²SCAN+rVV10": 4.71, "r²SCAN": 4.69, "PBEsol": 5.12, "LDA": 5.13, "HSE06": 4.39}, "Hill_bulk_and_shear_moduli_GPa": {"r²SCAN+rVV10": [197, 40]}, "gap_eV": {"r²SCAN+rVV10": 4.61, "r²SCAN": 4.6, "PBEsol": 4.09, "LDA": 4.13, "HSE06": 5.8}, "lattice_constants_A": {"r²SCAN+rVV10": [5.19, 5.106, 5.075], "r²SCAN": [5.207, 5.12, 5.089], "PBEsol": [5.178, 5.102, 5.071], "LDA": [5.124, 5.06, 5.028], "HSE06": [5.193, 5.115, 5.083]}, "share_of_Hf_and_Zr_with_eight_bonds_of_those_that_vacancies_allow": {"r²SCAN+rVV10": 0.54, "r²SCAN": 0.54, "PBEsol": 0.57, "LDA": 0.57, "HSE06": 0.5}, "what_explains_them_in_r²SCAN+rVV10": {"volume_per_cation_site_A3": 33.63, "density_g_per_cm3": 7.777, "by_element": {"Y": {"coordination": 7.4, "bond_A": 2.305, "bader_charge_e": 2.27, "mean_born_charge_e": 3.99, "shift_against_O_pm_per_MV_per_cm": 2.63}, "Hf": {"coordination": 6.3, "bond_A": 2.119, "bader_charge_e": 2.73, "mean_born_charge_e": 5.26, "shift_against_O_pm_per_MV_per_cm": 2.74}, "Zr": {"coordination": 6.4, "bond_A": 2.137, "bader_charge_e": 2.7, "mean_born_charge_e": 5.33, "shift_against_O_pm_per_MV_per_cm": 3.15}, "P": {"coordination": 4.0, "bond_A": 1.562, "bader_charge_e": 3.87, "mean_born_charge_e": 4.04, "shift_against_O_pm_per_MV_per_cm": -3.78}, "O": {"coordination": 3.0, "bond_A": 2.062, "bader_charge_e": -1.38, "mean_born_charge_e": -2.57}}, "largest_shear_stress_that_the_held_shape_leaves_GPa": 0.6, "anions'_mean_tetragonal_shift_along_a_b_c_A": [0.28, 0.14, 0.03], "effective_polar_frequency_per_cm": 220, "ions'_part_of_the_permittivity_33": {"linear": 47.3, "between fields of ±1 MV/cm": 58.7}}}, "monoclinic (P2₁/c)": {"mean_static_permittivity": {"r²SCAN+rVV10": 18.0, "r²SCAN": 18.6, "PBEsol": 18.9, "LDA": 17.7, "HSE06": 18.1}, "static_permittivity's_principal_values": {"r²SCAN+rVV10": [15.2, 17.6, 21.3], "r²SCAN": [15.7, 18.0, 22.1], "PBEsol": [16.0, 18.4, 22.2], "LDA": [15.1, 17.5, 20.5], "HSE06": [15.3, 17.3, 21.6]}, "mean_optical_permittivity": {"r²SCAN+rVV10": 4.52, "r²SCAN": 4.49, "PBEsol": 4.9, "LDA": 4.92, "HSE06": 4.2}, "Hill_bulk_and_shear_moduli_GPa": {"r²SCAN+rVV10": [184, 82]}, "gap_eV": {"r²SCAN+rVV10": 4.21, "r²SCAN": 4.25, "PBEsol": 3.69, "LDA": 3.65, "HSE06": 5.41}, "lattice_constants_A": {"r²SCAN+rVV10": [5.364, 5.166, 5.171], "r²SCAN": [5.386, 5.187, 5.177], "PBEsol": [5.358, 5.164, 5.169], "LDA": [5.304, 5.112, 5.136], "HSE06": [5.381, 5.192, 5.167]}, "what_explains_them_in_r²SCAN+rVV10": {"angles_deg": [90.0, 90.0, 99.9], "volume_per_cation_site_A3": 35.29, "density_g_per_cm3": 7.41, "by_element": {"Y": {"coordination": 6.0, "bond_A": 2.234, "bader_charge_e": 2.24, "mean_born_charge_e": 3.97, "shift_against_O_pm_per_MV_per_cm": 0.55}, "Hf": {"coordination": 6.4, "bond_A": 2.114, "bader_charge_e": 2.72, "mean_born_charge_e": 5.14, "shift_against_O_pm_per_MV_per_cm": 0.58}, "Zr": {"coordination": 6.5, "bond_A": 2.135, "bader_charge_e": 2.68, "mean_born_charge_e": 5.22, "shift_against_O_pm_per_MV_per_cm": 0.57}, "P": {"coordination": 4.0, "bond_A": 1.555, "bader_charge_e": 3.86, "mean_born_charge_e": 4.08, "shift_against_O_pm_per_MV_per_cm": 0.01}, "O": {"coordination": 3.0, "bond_A": 2.055, "bader_charge_e": -1.37, "mean_born_charge_e": -2.52}}, "largest_shear_stress_that_the_held_shape_leaves_GPa": 3.3, "effective_polar_frequency_per_cm": 343, "ions'_part_of_the_permittivity_33": {"linear": 13.7, "between fields of ±1 MV/cm": 13.7}}}}, "changes": {"from": "Hf0.5Zr0.5O2, stress-free", "the polar phase's mean static permittivity": {"r²SCAN+rVV10": 0.3, "r²SCAN": 0.7, "PBEsol": 0.3, "LDA": 0.6, "HSE06": 2.7, "methods_agree_on_the_sign": "yes"}, "the polar phase's e33, in C/m²": {"r²SCAN+rVV10": 0.73, "r²SCAN": 0.66, "PBEsol": 0.79, "LDA": 0.73, "HSE06": 0.27, "methods_agree_on_the_sign": "yes"}, "the polar phase's d33 with its plane clamped, in pm/V": {"r²SCAN+rVV10": 1.58, "r²SCAN": 1.41, "PBEsol": 1.89, "LDA": 1.59, "HSE06": -0.2, "methods_agree_on_the_sign": "no"}, "the tetragonal phase's mean static permittivity": {"r²SCAN+rVV10": -20.9, "r²SCAN": -41.5, "PBEsol": -27.1, "LDA": -11.4, "HSE06": -30.0, "methods_agree_on_the_sign": "yes"}, "the monoclinic phase's mean static permittivity": {"r²SCAN+rVV10": -0.5, "r²SCAN": -0.2, "PBEsol": -0.5, "LDA": -0.8, "HSE06": 0.0, "methods_agree_on_the_sign": "too close to tell"}}, "r²SCAN+rVV10_structure_of_the_polar_phase": {"cell_A": [[10.58, 0.0, 0.0], [0.0, 10.099, 0.0], [0.0, 0.0, 10.179]], "fractional_positions": {"Y": "0.9841 0.9895 0.9936; 0.4837 0.4946 0.5027", "Hf": "0.9783 0.9987 0.4982; 0.0122 0.7600 0.2553; 0.9933 0.4904 0.5013; 0.0147 0.2582 0.7489; 0.7270 0.7788 0.4915; 0.7454 0.2835 0.5187; 0.5026 0.7466 0.7394; 0.5176 0.7621 0.2505; 0.4946 0.4816 0.0196; 0.5104 0.2508 0.7676; 0.2575 0.9897 0.2466; 0.2289 0.7433 0.0059; 0.2372 0.7639 0.5023; 0.2250 0.2427 0.9998", "Zr": "0.0162 0.7602 0.7439; 0.9861 0.4847 0.9982; 0.0210 0.2585 0.2539; 0.7652 0.9912 0.7469; 0.7670 0.9960 0.2419; 0.7350 0.7558 0.0028; 0.7676 0.4907 0.2609; 0.7414 0.2687 0.9968; 0.4784 0.9680 0.9939; 0.4885 0.0087 0.5059; 0.2627 0.9853 0.7527; 0.2712 0.4862 0.7678; 0.2635 0.4968 0.2604; 0.2356 0.2627 0.5073", "P": "0.7703 0.5516 0.7127; 0.5180 0.2004 0.2125", "O": "0.8622 0.8407 0.8663; 0.8803 0.8583 0.6176; 0.8653 0.8622 0.3716; 0.8740 0.8504 0.1293; 0.9009 0.5623 0.7871; 0.8124 0.6047 0.5739; 0.9313 0.5955 0.3327; 0.8257 0.5930 0.0535; 0.8841 0.3293 0.8867; 0.9016 0.3541 0.6169; 0.8726 0.3497 0.3771; 0.8971 0.3675 0.1330; 0.9322 0.0814 0.7947; 0.8098 0.0949 0.5554; 0.9255 0.0935 0.3187; 0.8082 0.0957 0.0729; 0.6080 0.8717 0.8675; 0.6293 0.9132 0.6186; 0.6155 0.9117 0.3705; 0.6286 0.8962 0.1205; 0.6864 0.6475 0.7923; 0.5692 0.6819 0.5628; 0.6860 0.6748 0.3147; 0.5697 0.6593 0.0714; 0.5982 0.3711 0.8948; 0.6880 0.4287 0.6755; 0.6512 0.4215 0.4079; 0.6553 0.4084 0.1221; 0.6786 0.1492 0.8266; 0.5709 0.1898 0.5761; 0.6470 0.1893 0.2871; 0.5546 0.1463 0.0735; 0.3586 0.8420 0.8728; 0.3867 0.8690 0.6248; 0.3656 0.8741 0.3770; 0.3799 0.8437 0.1245; 0.4385 0.5850 0.8361; 0.3209 0.6180 0.6074; 0.4283 0.6034 0.3168; 0.3206 0.5741 0.0741; 0.3636 0.3500 0.9051; 0.3852 0.3564 0.6508; 0.3447 0.3773 0.3959; 0.4380 0.3251 0.1743; 0.4289 0.0828 0.8249; 0.3240 0.0974 0.5739; 0.4349 0.1040 0.2956; 0.3120 0.0768 0.0655; 0.1220 0.8791 0.8709; 0.1322 0.8926 0.6250; 0.1111 0.8970 0.3762; 0.1363 0.8801 0.1294; 0.1544 0.6376 0.8405; 0.0687 0.6606 0.5731; 0.1813 0.6613 0.3340; 0.0702 0.6467 0.0888; 0.1179 0.3842 0.8779; 0.1401 0.3990 0.6302; 0.1113 0.3967 0.3778; 0.1528 0.3839 0.1297; 0.1763 0.1503 0.8250; 0.0689 0.1583 0.5691; 0.1860 0.1559 0.3268; 0.0679 0.1588 0.0828"}}, "notes_on_the_results": {"doubts": ["The methods disagree widely on the polar phase's e33, in C/m²: from -1.08 to -0.65.", "In every method the tetragonal cell has distorted with the cell's own period, and only 50 to 57% of the Hf and Zr that could have eight bonds keep them. That can halve its permittivity.", "The tetragonal phase's ions don't respond linearly to fields of ±1 MV/cm in r²SCAN+rVV10, so its linear values may hold only for much smaller ones."]}, "run_times": ["one phase's search with PET-MAD, and its r²SCAN+rVV10 relaxations in our DFT code, 6 runs (96 atoms): 284 to 861 s each on 8 vCPUs (Intel Xeon).", "r²SCAN+rVV10 relaxations and responses to fields and strains, for 3 phases, in our DFT code (96 atoms): 2,834 s on 16 vCPUs (AMD EPYC).", "the phases relaxed again in r²SCAN, in our DFT code, with steps from PET-MAD (96 atoms): 245 s on 8 vCPUs (Intel Xeon).", "r²SCAN relaxations and responses to fields and strains, for 3 phases, in our DFT code (96 atoms): 6,615 s on 16 vCPUs (Intel Xeon).", "the phases relaxed again in PBEsol, in our DFT code, with steps from PET-MAD (96 atoms): 152 s on 8 vCPUs (Intel Xeon).", "PBEsol relaxations and responses to fields and strains, for 3 phases, in our DFT code (96 atoms): 1,651 s on 16 vCPUs (Intel Xeon).", "the phases relaxed again in LDA, in our DFT code, with steps from PET-MAD (96 atoms): 314 s on 8 vCPUs (Intel Xeon).", "LDA relaxations and responses to fields and strains, for 3 phases, in our DFT code (96 atoms): 1,065 s on 16 vCPUs (AMD EPYC).", "HSE06 relaxations and responses to fields and strains, for 3 phases, in our DFT code (96 atoms): 490 s on one H100."]}